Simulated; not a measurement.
{"what": "Modifying a surface, as before an etch: NH₂ replaced by Br, on GaN(10-10), with one NH₂ on each top Ga and one H on each top N", "coverage": "1 exchange in the cell, which is 1.0 per nm², or 1/6 for each (1×1) cell of the unreconstructed face", "series": "The coverage changes, through 1, 2, 4 and 6 in the cell.", "method": "Plane-wave PAW DFT in our DFT code, with a smooth cutoff centred on 570 eV, a Γ-centred 2×2 mesh, a dipole correction, and Gaussian smearing of 0.02 eV, extrapolated to zero. Slabs and gases were relaxed in r²SCAN+rVV10. RPBE, rev-vdW-DF2 and HSE06 are single points on the r²SCAN+rVV10 structures and lattice, and of those only rev-vdW-DF2 has dispersion. The cell keeps the untreated lattice, so a modified layer can be strained. Energies have no zero-point, thermal or spin–orbit terms, and none is a barrier. Each slab's energy had a search for lower electronic states, spin-polarised ones included (a lighter one in HSE06). Each gas is the lowest of a few shapes, in each functional's own lowest spin, which needn't be the measured ground state.", "starting_surface": "Ga₄₈H₃₆N₆₀, over 98.6 Å². The slab was cut from the bulk crystal, with 4 bilayers and the same ending on its back. That and the lowest 2 bilayers are held. The best arrangements from annealing with the learned potential PET-MAD-S were at most 0.01 eV lower in DFT.", "search": "Basin hopping with short anneals, on the learned potentials PET-MAD-XS and PET-MAD-S (1.6), which have no spin, tried 4,446 structures, with the added atoms on the surface, in its bonds and beneath it. The lowest structures on like materials and with other added elements were also tried here, first on a learned potential. The surface's own atoms could move, but none was added or lost beyond the exchange, which fixes only the net composition. A structure didn't count if a molecule had come off (but for a hydride that hydrogen bonds hold), if two like added atoms had bonded, if one lay among the held atoms, or if it stood over 6 Å above the starting top. DFT calculated 11 of them and relaxed 8, with PET-MAD-S choosing the optimiser's steps. The lowest in this cell needn't be the real surface's form, nor one that it can reach.", "known_errors": "This surface's values haven't been checked against measurements. On elemental metals, r²SCAN+rVV10 overbound 14 measured adatoms by a mean 12% of their bonds (0.41 eV), and RPBE erred by 5%. Against nine measured enthalpies of reactions among main-group gases, the bare electronic energies were off by a mean 2% (0.16 eV) in r²SCAN+rVV10, 8% in RPBE, 5% in rev-vdW-DF2 and 2% in HSE06. Against four of tungsten's fluorides, which also lack spin–orbit coupling, r²SCAN+rVV10 overbound by a mean 7% (0.9 eV). Removal energies haven't been checked against measurements, and aren't etch rates. They can jump by several eV between coverages, with how well the hole heals. Of about 1,600 whose remaining atoms another calculation also reached, a fifth were over 10% lower with the rest in its lowest known form. RPBE's removal energies can be far below the others'. In one test each on Si, TiN and HfO₂, relaxing the slabs in RPBE at its own volume raised them by 1, 5 and 19% (up to 0.65 eV), which closed under a fifth of that difference. A second search, twice as hard and from another seed, ended over 0.05 eV a cell above or below the first in 3 of 78 plain overlayers, and in 33 of 76 rebuilt layers. Those 33 differed by a median 3% of the mean reaction energy (0.04 eV), and four by over 10%. On the same structures and one k-point, VASP differed from our DFT code by a mean 0.7% in both 173 reaction energies (0.01 eV) and 100 removal energies (0.03 eV).", "lowest_structure_in_r²SCAN+rVV10": "The added atoms lie on the surface, and break none of its back bonds.", "reaction_energies_eV (negative is downhill)": [{"reaction": "NH₂(surface) + HBr(g) → Br(surface) + NH₃(g)", "mean_from_the_starting_surface": {"r²SCAN+rVV10": -1.22, "RPBE": -1.08, "rev-vdW-DF2": -1.14, "HSE06": -1.19}, "methods_on_its_sign": "they agree"}, {"reaction": "NH₂(surface) + 1/2 Br₂(g) → Br(surface) + 1/2 N₂(g) + H₂(g)", "mean_from_the_starting_surface": {"r²SCAN+rVV10": -0.75, "RPBE": -0.75, "rev-vdW-DF2": -0.74, "HSE06": -0.62}, "methods_on_its_sign": "they agree"}], "the_modified_layer": {"about": "All in r²SCAN+rVV10, as means over each group. For the surface's own atoms, two numbers are the values before and after the modification. Bonds are judged by distance. A back bond joins two of the starting surface's atoms, other than H and terminal groups, and counts as broken once it's 25% longer or another atom has gone into it. ICOHP (more negative for a stronger covalent bond, and not a bond energy) and the bond order ICOBI come from our DFT code's own, still provisional projection, and compare only between bonds of the same elements. Bader's charges are left out where their basins are in doubt. Löwdin's depend on the projection, and show only trends.", "added_atoms": [{"atoms": "1 Br, bonded to 1 Ga", "height_over_those_Å": 2.3, "Bader_charge_e": -0.6, "Löwdin_charge_e": -0.27, "Br–Ga": {"length_Å": 2.379, "ICOHP_eV": -5.66, "ICOBI": 0.78}}], "lowest_and_highest_added_atom_over_the_starting_top_Å": [-0.24, -0.24], "mean_distance_to_the_nearest_like_added_atom_Å": {"Br": 10.35}, "the_surface's_atoms": [{"atoms": "1 Ga, bonded to 1 Br of the added atoms", "rise_Å": -0.07, "Bader_charge_e": [1.69, 1.62], "change_of_Löwdin_charge_e": -0.11, "back_bonds_an_atom": {"before": 3.0, "kept": 3.0}, "kept_back_bonds": {"to": "N", "length_Å": [1.955, 1.929], "ICOHP_eV": [-5.46, -5.72], "ICOBI": [0.643, 0.684]}}], "broken_back_bonds_in_the_cell": 0}, "levels_eV": {"about": "The edges are the highest filled and lowest empty levels on the mesh, from the vacuum over the top face. The whole slab's are often states of its untreated back, so the upper half's take only levels with a third or more of their weight above about the starting slab's middle, and can jump by 1 eV or more as a level crosses that share. They are a thin slab's, which may be surface states, and aren't the bulk's ionisation energy or electron affinity.", "edges": {"r²SCAN+rVV10": {"before": {"whole_slab": [-5.07, -2.49], "upper_half": [-5.35, -2.49]}, "after": {"whole_slab": [-5.51, -2.92], "upper_half": [-5.7, -2.92]}}, "HSE06": {"before": {"whole_slab": [-5.7, -2.14], "upper_half": [-5.94, -2.14]}, "after": {"whole_slab": [-6.14, -2.57], "upper_half": [-6.33, -2.57]}}}, "rise_of_the_vacuum_level_over_the_held_atoms'_potential": {"r²SCAN+rVV10": 0.44, "RPBE": 0.42, "rev-vdW-DF2": 0.42, "HSE06": 0.44}}, "other_structures": {"others_that_r²SCAN+rVV10_relaxed_to_within_0.01_to_0.2_eV_a_cell": 3}, "structure": {"about": "Relaxed in r²SCAN+rVV10, in Cartesian Å, and without its 96 deepest atoms.", "cell": [[10.845, 0.0, 0.0], [-4.937, 9.095, 0.0], [0.0, 0.0, 34.0]], "added": ["Br 5.96 5.49 15.82"], "others": ["H 0.39 3.04 16.07", "H 8.53 1.54 16.05", "H 5.77 0.04 16.05", "H 3.63 4.21 16.01", "H -1.76 7.78 15.98", "H -2.62 6.45 15.75", "H 0.21 7.70 15.60", "H 2.42 3.14 15.60", "H 7.84 0.14 15.59", "H -0.27 1.63 15.57", "N -1.86 6.99 15.35", "N 0.43 2.34 15.33", "N 0.87 8.42 15.33", "N 8.54 0.83 15.33", "N 3.24 3.65 15.26", "H 1.88 6.59 14.43", "H 7.12 3.51 14.43", "H -0.92 5.09 14.43", "H 4.66 8.11 14.43", "H 1.54 0.54 14.42", "H 4.29 2.09 14.39", "Ga 2.95 4.48 13.62", "Ga -2.28 7.56 13.61", "Ga 0.50 9.06 13.60", "Ga 0.16 2.99 13.59", "Ga 8.22 1.47 13.59", "Ga 5.74 6.06 13.52", "N 2.05 6.22 13.49", "N -0.75 4.72 13.49", "N 1.72 0.18 13.48", "N 7.30 3.20 13.48", "N 4.83 7.76 13.48", "N 4.51 1.68 13.47", "N 7.45 6.26 12.65", "N 4.65 4.74 12.64", "N -0.61 7.77 12.62", "N 1.84 3.22 12.62", "N 9.90 1.71 12.62", "N 7.11 0.19 12.62", "Ga -2.47 4.56 12.61", "Ga 0.32 6.08 12.61", "Ga 5.57 3.04 12.61", "Ga 3.09 7.59 12.61", "Ga -0.01 0.03 12.60", "Ga 2.79 1.53 12.60"]}, "run_times": ["r²SCAN+rVV10 relaxation of the starting surface in our DFT code, with other functionals' single points (144 atoms): 1,325 s on 16 vCPUs (Intel Xeon).", "r²SCAN+rVV10 relaxations of a gas in our DFT code, with other functionals' single points, 5 runs (2 to 4 atoms): 29 to 321 s each on 8 vCPUs (AMD EPYC).", "r²SCAN+rVV10 relaxations with the treatment undone, in our DFT code (144 atoms): 606 s on 16 vCPUs (AMD EPYC).", "HSE06 single points in our DFT code, from r²SCAN+rVV10's states, 2 runs (142 to 144 atoms): 43 to 49 s each on one H100.", "basin hopping on the learned potentials PET-MAD-XS and PET-MAD-S (1.6), 2 runs (142 atoms): 1,763 to 1,903 s each on 16 vCPUs (AMD EPYC).", "r²SCAN+rVV10 relaxations of a coverage's candidates in our DFT code, with other functionals' single points (142 atoms): 1,387 s on 16 vCPUs (AMD EPYC).", "relaxations with a learned potential, and not DFT, 2 runs (142 atoms): 1 s each on one shared H100.", "a look for atoms to remove, on the learned potential PET-MAD-S (1.6): 1 s on 16 vCPUs (Intel Xeon Platinum 8488C)."]}